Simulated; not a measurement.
{"formula": "Y4Ta2Ga3C3", "space_group": "C2/c", "property": "orbital make-up of the electronic states", "method": {"name": "r²SCAN, with Löwdin's projections of the states", "program": "our DFT code", "known_error": "In our tests on 61 crystals, our DFT code and VASP agreed within 0.05 eV on a centre and 1 point on a share nine times in ten, but another choice of orbitals often changes a share by 10 to 60% of itself, and typically moves a centre by 0.1 eV, or by 0.3 for an early metal's d and 0.7 for a metal's p."}, "notes": ["Our DFT code projects the states on free atoms' orbitals, made orthogonal by Löwdin's method, and our own script averages over energy, so counts and shares are approximate.", "A shell's centre is the mean energy of the middle 80% of its filled states, over all its element's atoms, and its marks are the means around their 10% and 90% points. Its count includes its share of the bonds, so a formally empty shell has one too.", "Energies are from the Fermi level, and states are counted down to −17 eV. A shell may have gaps between its marks, so its centre is a mean and needn't be a level. Weight in a distant band can pull a mark far out, and the centre too.", "Densities of states are of both spins, and are converged to about 5%, except beside narrow peaks and in dips. Those at the Fermi level are averaged over about 0.1 eV, so beside a steep edge they take in its tail.", "The rest of the states lies in shells that aren't named, such as most elements' outer s, or in no orbital, as between the atoms. Most metals' empty p shells aren't projected on, so their neighbours' counts and shares take in part of that weight.", "The d shell of Y is wide enough to take in part of the neighbours' states, so its weight in the filled states and at the Fermi level can be too high.", "These states are calculated without spin–orbit coupling, which would split Ta 5d."], "values": {"filled_shells": {"Y 4d": {"electrons_per_atom": 2.0, "centre_eV": null, "lower_mark_eV": null, "upper_mark_eV": -0.5}, "Ta 5d": {"electrons_per_atom": 3.7, "centre_eV": null, "lower_mark_eV": null, "upper_mark_eV": -0.7}, "Ga 4s": {"electrons_per_atom": 1.2, "centre_eV": -6.2, "lower_mark_eV": -8.8, "upper_mark_eV": -2.7}, "Ga 4p": {"electrons_per_atom": 2.3, "centre_eV": -2.28, "lower_mark_eV": null, "upper_mark_eV": -0.6}, "C 2p": {"electrons_per_atom": 3.3, "centre_eV": -3.03, "lower_mark_eV": -4.3, "upper_mark_eV": -1.7}}, "states_at_the_fermi_level_per_eV_per_atom": 0.28, "mean_states_per_eV_per_atom_in_ranges_from_the_fermi_level": {"−1.5 to 0 eV": 0.48, "−0.3 to 0 eV": 0.26, "0 to 0.3 eV": 0.35, "0 to 1.5 eV": 0.36}, "shares_at_the_fermi_level_percent": {"Y 4d": 42, "Ta 5d": 25, "Ga 4p": 20, "C 2p": 7, "Ga 4s": 2, "the rest": 4}, "states_at_the_fermi_level_per_eV_per_atom_of_its_element": {"Y 4d": 0.35, "Ta 5d": 0.41, "Ga 4s": 0.024, "Ga 4p": 0.22, "C 2p": 0.083}}, "structure": {"cell": {"a": 10.355, "b": 6, "c": 14.399, "beta": 104.64}, "sites": [["Y", "8f", 0.1198, 0.0748, 0.1053], ["Y", "8f", 0.2086, 0.0898, 0.3948], ["Ta", "8f", 0.0635, 0.4111, 0.926], ["Ga", "4e", 0, 0.8312, 0.25], ["Ga", "8f", 0.1234, 0.4611, 0.2477], ["C", "4c", 0.25, 0.25, 0], ["C", "8f", 0.0736, 0.279, 0.4999]], "relaxed_in": "r²SCAN", "starting_structure": "a calculated one from the Open Quantum Materials Database"}, "ground_state": {"method": "r²SCAN", "program": "our DFT code", "energy_above_hull_meV_per_atom": 46, "magnetic_order": "none"}, "notes_on_the_results": {"notes": ["Part of Y 4d lies far down, among the s bands, which pull its lower mark down to −7.9 eV, and can pull its centre too, which comes out at −2.51 eV, so neither is given as a value.", "Part of Ta 5d lies far down, among the s bands, which pull its lower mark down to −7.8 eV, and can pull its centre too, which comes out at −2.92 eV, so neither is given as a value.", "Part of Ga 4p lies far down, among the s bands, which pull its lower mark down to −6.5 eV, so that isn't given as a value.", "Within 1.5 eV of the Fermi level the density of states, per eV and atom and averaged over about 0.1 eV, is highest (0.80) at −1.05 eV. It stays above half of that from −1.33 to −0.53 eV. Within 1.5 eV of the Fermi level it is lowest (0.26) at −0.20 eV."]}, "run_times": {"this_property": ["Our DFT code, r²SCAN single point with density of states (24 atoms, 7×7×7 k-mesh, 13×13×13 k-mesh for the density of states): 6.5 min on 16 vCPUs (Intel Xeon)."]}}